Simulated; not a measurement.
{"formula": "SrZn(OH)4·H2O", "space_group": "P-1", "property": "a calculation that gave no result", "of": {"calculation": "a search for hops corrected by DFT", "settings": {"ion": "H", "by": "interstitial", "charge": 1, "directions": 1}}, "method": {"name": "a search for hops corrected by DFT, for the crystal as relaxed in r²SCAN", "program": "UPET 0.3.1, and the DFT code"}, "notes": ["The remaining notes are on the crystal's structure and ground state.", "The gap in r²SCAN is typically 20 to 30% too narrow, by our tests."], "structure": {"cell": {"a": 6.166, "b": 6.324, "c": 7.764, "alpha": 74.98, "beta": 65.69, "gamma": 71.86}, "sites": [["Sr", "2i", 0.058, 0.4071, 0.2523], ["Zn", "2i", 0.4049, 0.7608, 0.23], ["O", "2i", 0.1771, 0.7861, 0.106], ["O", "2i", 0.1829, 0.8961, 0.7098], ["O", "2i", 0.247, 0.3256, 0.9091], ["O", "2i", 0.2805, 0.5144, 0.4307], ["O", "2i", 0.3341, 0.0324, 0.3393], ["H", "2i", 0.0511, 0.017, 0.7782], ["H", "2i", 0.1813, 0.1985, 0.9255], ["H", "2i", 0.236, 0.8129, 0.9682], ["H", "2i", 0.234, 0.9575, 0.5692], ["H", "2i", 0.4194, 0.3987, 0.4448], ["H", "2i", 0.49, 0.0598, 0.3182]], "relaxed_in": "r²SCAN", "starting_structure": "a calculated one from the Materials Project"}, "ground_state": {"method": "r²SCAN", "program": "dft", "energy_above_hull_meV_per_atom": 0, "magnetic_order": "none"}, "notes_on_the_results": {"notes": ["No barrier is given for interstitial H⁺, since DFT didn't settle the saddle in 10 steps from the learned potential's structure. The search ran in the learned potential PET-OMat, in a supercell of 104 atoms that repeats every 10.0 Å, with the crystal's lattice held. The interstitial is made by adding H⁺, against a uniform background charge. That sets only the whole cell's charge, and a real interstitial may take another. As the potential relaxes it in this supercell, without DFT, the interstitial can rest in several forms. Form A is at (0.50, 0.50, 0.50), with 1 O at 1.08 Å, 1 more O at 1.44 Å and 2 H at 1.62 to 1.83 Å. Form B, which is 0.03 eV higher, is a pair of H atoms 4.76 Å apart that share one H5 site (1 atom of Zn has moved 1.2 Å). Form C, which is 0.13 eV higher, is a pair of H atoms 1.90 Å apart that share one H3 site. Form D, which is 0.14 eV higher, is at (0.25, 0.05, 0.01), with 1 O at 1.05 Å, 1 more O at 1.54 Å and 1 H at 1.54 Å. Form E, which is 0.19 eV higher, is at (0.36, 0.13, 0.14), with 1 O at 1.04 Å, 1 more O at 1.57 Å and 1 H at 1.66 Å. Form F, which is 0.20 eV higher, is at (0.72, 0.27, 0.24), with 1 O at 0.98 Å and 4 H at 1.86 to 2.10 Å. Form G, which is 0.30 eV higher, is a pair of H atoms 1.85 Å apart that share one H1 site. Form H, which is 0.31 eV higher, is a pair of H atoms 1.51 Å apart that share one H5 site (1 atom of Zn has moved 1.2 Å). In r²SCAN, form B is the lowest, and form A is 0.04 eV higher, form C is 0.10 eV higher, form D is 0.16 eV higher and form G is 0.26 eV higher. Energies are counted from the interstitial's lowest form, and the potential's values, in the same supercell, are in brackets. Those values, all of the potential's other figures below and the lengths of the hops come from structures that the potential relaxed and DFT didn't. The potential's figures are counted from its own lowest form, which it puts 0.03 eV below the one that is lowest in r²SCAN. The interstitial's hops calculated in r²SCAN are one from form C to form E, in which 3 atoms move, but not in step, by 2.39, 2.21 and 1.08 Å, with its saddle at 0.34 eV (0.41); one from form F to form G, in which 2 atoms move together, by 2.21 and 0.95 Å, at 0.37 eV (0.42); one from form E to form G, in which 3 atoms move together, by 1.80, 1.59 and 0.95 Å, at 0.61 eV (0.41). DFT's steps broke off before they had settled the saddle at 0.61 eV, so that energy is only the last step's, and is no result. The potential's own energies, on structures that it relaxed and DFT didn't, give 0.42 eV in this supercell. DFT has no energy for the saddle that limits the path, so none of its figures counts as a value. Within one search, any second potential only recalculates the energies, with no atom moved, and its figures aren't given here."]}, "run_times": {"this_calculation": ["The learned potential PET-MAD, relaxations and nudged elastic bands for an interstitial's hops, then single points of the smaller cell in PET-OMat (105 atoms, at least 30 paths, minima and saddles relaxed again with 313 atoms): 5.4 h on 16 vCPUs (AMD EPYC).", "The learned potential PET-OMat, relaxations and nudged elastic bands for an interstitial's hops, then single points of the smaller cell in PET-MAD (105 atoms, at least 31 paths, minima and saddles relaxed again with 313 atoms): 4.5 h on 16 vCPUs (AMD EPYC).", "The learned potential PET-OMat, finite-difference Hessian to precondition DFT's steps, 8 runs (105 atoms): 97 s to 4.0 min each on 4 vCPUs (AMD EPYC), summing to 20 min.", "r²SCAN single point, 32 runs (105 atoms, 1 k-point, spin-polarised, charged cell): 8 to 34 s each on 16 vCPUs, summing to 8.2 min.", "Together these used 162 vCPU-hours."]}}